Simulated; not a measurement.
{"formula": "CsK2AcI6", "space_group": "R3", "property": "relaxed structure and formation energy", "method": {"name": "r²SCAN+rVV10", "program": "our DFT code", "known_error": "On compounds with a large volume per atom in our tests, it missed measured formation enthalpies by 0.06 eV per atom and volumes by 1.7% on average."}, "notes": ["A learned potential took the relaxation's first steps, and DFT finished it. No distortion of lower symmetry was looked for, except any that an order of spins or orbitals brings, so the crystal may be unstable against one.", "The values with spin–orbit coupling rest on a further run, with no atom moved. All the others leave it out. In our tests on six compounds, our DFT code and VASP differed by 0.01 eV per atom on average in the coupling's effect on the formation energy.", "The hull is built from a list of measured and predicted phases of these elements, in the same method. Most of those were relaxed by a learned potential and then loosely by DFT, which in a few left the potential's cell as it was.", "A label such as K1 counts that element's sites, in the structure's order.", "The formation energy is relative to bcc Cs, bcc K, fcc Ac and solid I₂.", "Our list of phases has no other structure of this formula, so none was compared.", "Actinium has no stable isotope, so this crystal is radioactive.", "The gap of a halide in r²SCAN+rVV10 is typically 25 to 35% too narrow, by our tests.", "With spin–orbit coupling a gap in r²SCAN+rVV10 is usually too narrow, so it needn't be nearer the real one than the gap without."], "structure": {"cell": {"a": 8.818, "c": 23.097}, "sites": [["Cs", "3a", 0, 0, 0], ["K", "3a", 0, 0, 0.2034], ["K", "3a", 0, 0, 0.7254], ["Ac", "3a", 0, 0, 0.5255], ["I", "9b", 0.0343, 0.3406, 0.116], ["I", "9b", 0.0812, 0.7227, 0.2836]], "relaxed_in": "r²SCAN+rVV10", "before_relaxation": {"source": "a calculated one from the Alexandria database", "space_group": "R3", "cell": {"a": 9.004, "c": 24.071}, "sites": [["Cs", "3a", 0, 0, 0], ["K", "3a", 0, 0, 0.1991], ["K", "3a", 0, 0, 0.7133], ["Ac", "3a", 0, 0, 0.5151], ["I", "9b", 0.0317, 0.3438, 0.1114], ["I", "9b", 0.0716, 0.6996, 0.2699]]}}, "values": {"formation_energy_eV_per_atom": -1.718, "energy_above_hull_meV_per_atom": 70, "cohesive_energy_eV_per_atom": 3.24, "band_gap_eV": 4.58, "gap_is_direct": true, "least_direct_gap_eV": 4.58, "density_g_per_cm3": 3.84, "volume_Å3_per_atom": 51.85, "magnetic_order": "none", "formation_energy_with_spin_orbit_eV_per_atom": -1.702, "band_gap_with_spin_orbit_eV": 4.26, "least_direct_gap_with_spin_orbit_eV": 4.3, "dimensions_of_bonding": 3, "is_polar": true, "nearest_neighbours_Å": {"Ac–I": 3.28, "K–I": 3.42, "Cs–I": 3.73}, "neighbours": {"Cs": "6 I (3 at 3.73 and 3 at 3.92 Å) [CsI₆ octahedron, angles 78 to 111°]", "K1": "6 I (3 at 3.42 and 3 at 3.50 Å) [KI₆ octahedron, angles 79 to 100°]", "K2": "6 I (3 at 3.47 and 3 at 3.54 Å) [KI₆ octahedron, angles 76 to 106°]", "Ac": "6 I at 3.28 Å [AcI₆ octahedron, angles 83 to 100°]", "I1": "1 Ac at 3.28 Å, 2 K at 3.47 and 3.50 Å and 1 Cs at 3.92 Å", "I2": "1 Ac at 3.28 Å, 2 K at 3.42 and 3.54 Å and 1 Cs at 3.73 Å"}, "lowest_mixture_of_other_formulas": [{"formula": "KI", "space_group": "Fm-3m", "share_of_atoms": 0.4, "formation_energy_eV_per_atom": -1.693, "structure_is_from": "the Materials Project"}, {"formula": "Cs2AcI5", "space_group": "Pnma", "share_of_atoms": 0.4, "formation_energy_eV_per_atom": -1.855, "structure_is_from": "Alexandria"}, {"formula": "AcI3", "space_group": "P6_3/m", "share_of_atoms": 0.2, "formation_energy_eV_per_atom": -1.845, "structure_is_by_analogy": true}], "energy_above_that_mixture_meV_per_atom": 70}, "notes_on_the_results": {"notes": ["No moments survive from a start with parallel spins.", "The band gap is direct, at Γ."]}, "run_times": {"relaxation_and_ground_state": ["The learned potential PET-MAD, first guess at the structure, which DFT may not use (10 atoms): 12 s on 4 vCPUs (AMD EPYC).", "Our DFT code, r²SCAN+rVV10 single point, 2 runs (10 atoms): 2.0 min (16 k-points) and 3.6 min (25 k-points, spin-polarised) on 4 vCPUs (Intel Xeon).", "Our DFT code, r²SCAN+rVV10 relaxation, 2 runs (10 atoms): 85 s (98 k-points, 2 steps) and 4.6 min (25 k-points, 12 steps) on 16 vCPUs (Intel Xeon).", "Our DFT code, r²SCAN+rVV10 single point with band energies, 2 runs (10 atoms, 25 k-points): 40 s (bands at 43 k-points) and 40 s (bands at 48 k-points) on 16 vCPUs.", "Our DFT code, r²SCAN+rVV10+SOC single point with band energies, 2 runs (10 atoms, 16 k-points): 64 s (bands at 10 k-points) and 20 min (with a search for the band edges over many further k-points) on 16 vCPUs.", "Together these used 7.9 vCPU-hours."]}}